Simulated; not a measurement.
{"formula": "LiAc2MoO6", "space_group": "P2_1/c", "property": "magnetic ground state among collinear orders", "method": {"name": "r²SCAN+U (U = 2.7 eV on Mo)", "program": "dft", "known_error": "On oxides and halides with a U in our tests, it told rightly whether a magnet has a net moment or is an antiferromagnet in 158 of 184, missed measured ordered moments by 0.3 μB on average, and gave an order to 10 of 11 that really have none."}, "notes": ["The moments are spins alone, and a site's is that within a sphere whose radius is about 0.4 of its atom's shortest bond. That holds only a third to three quarters of a 4d or 5d ion's spin.", "The values with spin–orbit coupling rest on a further run, with no atom moved and the spins started along c. All the others leave it out.", "The gap in r²SCAN+U may be too narrow, but a U on Mo or W can also open a gap in a crystal that is really a metal.", "A U can give moments to a compound with one d electron that really has none, as it does the metal SrVO₃, and VO₂, whose ions really pair."], "caution": "Some of these results are doubtful; see the notes after them.", "structure": {"cell": {"a": 5.724, "b": 5.634, "c": 9.977, "beta": 125.5}, "sites": [["Li", "2a", 0, 0, 0], ["Ac", "4e", 0.2504, 0.0293, 0.7466], ["Mo", "2d", 0.5, 0, 0.5], ["O", "4e", 0.1918, 0.0056, 0.2585], ["O", "4e", 0.2598, 0.71, 0.0348], ["O", "4e", 0.3303, 0.2329, 0.0351]], "relaxed_in": "r²SCAN+U (U = 2.7 eV on Mo)", "starting_structure": "a guess, made by putting other elements into another crystal's structure, and relaxing or resizing it with learned potentials"}, "values": {"magnetic_order": "ferromagnetic", "kind_of_order_is_decided_in_this_method": true, "net_moment_μB_per_formula_unit": 1.0, "magnetisation_T": 0.089, "site_moments_μB": {"Mo": 0.52}, "with_spin_orbit": {"sizes_of_spin_moments_μB": {"Mo": 0.52}, "net_spin_moment_μB_per_formula_unit": 1.0}, "without_it_on_the_same_k_points": {"sizes_of_spin_moments_μB": {"Mo": 0.52}, "net_spin_moment_μB_per_formula_unit": 1.0}, "list_of_orders": [{"order": "parallel spins", "energy_meV_per_magnetic_atom": 0}, {"order": "spins opposed in none of the Mo–Mo pairs at 5.63 Å, half at 5.69 Å and 1/3 at 5.73 Å", "energy_meV_per_magnetic_atom": 0.9}, {"order": "spins opposed in half of the Mo–Mo pairs at 5.63 Å, 1/4 at 5.69 Å and 1/3 at 5.73 Å", "energy_meV_per_magnetic_atom": 1.1}, {"order": "spins opposed in none of the Mo–Mo pairs at 5.63 Å, all at 5.69 Å and 1/3 at 5.73 Å", "energy_meV_per_magnetic_atom": 1.2}, {"order": "spins opposed in all of the Mo–Mo pairs at 5.63 Å, half at 5.69 Å and 1/3 at 5.73 Å", "energy_meV_per_magnetic_atom": 1.4}]}, "ground_state": {"method": "r²SCAN+U", "program": "dft", "energy_above_hull_meV_per_atom": 0}, "notes_on_the_results": {"notes": ["By their coarse meshes of k-points, the list's energies can be several meV off.", "This is the lowest state found from ten collinear starts. The list's distances and energies, per Mo, are from rougher runs with fewer k-points, on the structure relaxed from parallel spins. With the full k-points, and relaxed only where that promised a gain, the best other state of short period (spins opposed in none of the pairs at 5.63 Å, all at 5.69 Å and 1/3 at 5.73 Å) lies 1.2 meV per Mo higher. An order that turns over less often, as with two layers up and two down, or unevenly, as with one spin in four, lies closer to parallel spins, at +0.9 meV per Mo with the full k-points, but isn't counted as the best other state. At least one more order whose period is longer than the shortest in its direction lies closer too, and isn't counted either. The list leaves out further states, from +1.6 up.", "The electrons with a U may settle in several states, and this is the lowest that a search found in this cell."]}}